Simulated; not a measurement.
{"formula": "La5Pd2Ge", "space_group": "I4/mcm", "property": "relaxed structure and formation energy", "method": {"name": "r²SCAN", "program": "dft", "known_error": "On alloys and other crystals with few anions or none in our tests, it missed measured formation enthalpies by 0.05 eV per atom and volumes by 1.5% on average. Its competing phases and elements may have used any of our builds. Put on one zero, their energies agreed within 0.13 meV per atom in nine of ten, but about one magnetic run in fifty ended in another state."}, "notes": ["A learned potential took the relaxation's first steps, and DFT finished it. No distortion of lower symmetry was looked for, except any that an order of spins or orbitals brings, so the crystal may be unstable against one.", "The hull is built from a list of measured and predicted phases of these elements, in the same method. Most of those were relaxed by a learned potential and then loosely by DFT, which in a few left the potential's cell as it was.", "In our tests the cohesive energies of 22 transition metals missed by 0.4 eV per atom on average, and a compound carries its elements' errors in proportion.", "The states at the Fermi level are averaged over about 0.1 eV.", "A label such as La1 counts that element's sites, in the structure's order.", "The formation energy is relative to double hcp La, fcc Pd (ferromagnetic in r²SCAN, unlike the real metal; the moments lower that metal by about 10 meV per Pd atom) and diamond Ge.", "Our list of phases has no other structure of this formula, so none was compared."], "caution": "Some of these results are doubtful; see the notes after them.", "values": {"formation_energy_eV_per_atom": -0.676, "energy_above_hull_meV_per_atom": 44, "cohesive_energy_eV_per_atom": 4.64, "band_gap_eV": 0.0, "states_at_fermi_level_per_eV_per_atom": 0.82, "unenhanced_sommerfeld_coefficient_mJ_per_K2_per_mol_of_atoms": 1.93, "density_g_per_cm3": 7.2, "volume_Å3_per_atom": 28.25, "magnetic_order": "ferromagnetic", "kind_of_order_is_decided_in_this_method": false, "net_moment_μB_per_formula_unit": 0.38, "dimensions_of_bonding": 3, "is_polar": false, "nearest_neighbours_Å": {"Pd–Pd": 3.01, "La–Pd": 3.1, "La–Ge": 3.37}, "neighbours": {"La1": "4 Pd at 3.21 Å, 2 Ge at 3.37 Å and 8 La at 3.64 Å", "La2": "3 Pd (1 at 3.10 and 2 at 3.11 Å), 2 Ge at 3.38 Å and 7 La at 3.47 to 3.92 Å", "Pd": "1 Pd at 3.01 Å and 8 La (2 at 3.10, 4 at 3.11 and 2 at 3.21 Å)", "Ge": "10 La (2 at 3.37 and 8 at 3.38 Å)"}, "lowest_mixture_of_other_formulas": [{"formula": "La7Pd3", "space_group": "P6_3mc", "share_of_atoms": 0.521, "formation_energy_eV_per_atom": -0.534, "structure_is_from": "the Materials Project"}, {"formula": "La4Ge3", "space_group": "I-43d", "share_of_atoms": 0.292, "formation_energy_eV_per_atom": -0.974, "structure_is_by_analogy": true}, {"formula": "LaPd", "space_group": "Cmcm", "share_of_atoms": 0.188, "formation_energy_eV_per_atom": -0.844, "structure_is_from": "the Materials Project"}], "energy_above_that_mixture_meV_per_atom": 44}, "structure": {"cell": {"a": 8.188, "c": 13.486}, "sites": [["La", "4c", 0, 0, 0], ["La", "16l", 0.1626, 0.6626, 0.1454], ["Pd", "8h", 0.37, 0.87, 0], ["Ge", "4a", 0, 0, 0.25]], "relaxed_in": "r²SCAN", "before_relaxation": {"source": "a calculated one from the Alexandria database", "space_group": "I4/mcm", "cell": {"a": 8.174, "c": 13.541}, "sites": [["La", "4c", 0, 0, 0], ["La", "16l", 0.1631, 0.6631, 0.1459], ["Pd", "8h", 0.3705, 0.8705, 0], ["Ge", "4a", 0, 0, 0.25]]}}, "notes_on_the_results": {"notes": ["The relaxed crystal is itself among the listed phases, one from Alexandria.", "The magnetic order is undecided, since the lowest states are too close to rank with confidence. DFT often gives a metal weak moments that the real one lacks, so this one's may not be real."]}, "run_times": {"relaxation_and_ground_state": ["The learned potential PET-MAD, first guess at the structure, which DFT may not use (16 atoms): 14 s on 4 vCPUs (Intel Xeon).", "r²SCAN single point, 7 runs (16 atoms): from 29 s (75 k-points, light settings) to 2.4 min (75 k-points, spin-polarised, light settings) on 4 vCPUs (Intel Xeon), summing to 10 min.", "r²SCAN single point, 4 runs (16 atoms, spin-polarised): from 12 s to 73 s (both of those: 75 k-points, light settings) on 16 vCPUs, summing to 2.6 min.", "r²SCAN relaxation (16 atoms, 5×5×5 k-mesh, 5 steps): 23 s on 16 vCPUs (AMD EPYC).", "r²SCAN single point with band energies (16 atoms, 200 k-points, bands at 59 k-points, spin-polarised): 63 s on 16 vCPUs (AMD EPYC).", "Together these used 1.8 vCPU-hours."]}}